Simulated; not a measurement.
{"formula": "Ba3TaP3O", "space_group": "Pnma", "property": "refractive index and optical absorption", "method": {"name": "r²SCAN+rVV10 by independent particles, moved to HSE06's gap, without excitons, local fields, phonons or spin–orbit coupling", "program": "dft", "known_error": "In our tests on 54 crystals with direct gaps over 1.2 eV, it missed the refractive index measured below the gap by 3% on average, while Abbe numbers were about a quarter too high, and absorption near the edge was often only half the measured."}, "notes": ["The onsets share the error of HSE06's gap. In our tests on 150 semiconductors to which it gave 1 to 4 eV, HSE06 missed the measured gap by 0.3 eV on average, and was up to about 1 eV too narrow in ionic ones.", "Coordinates of k are in the reciprocal axes of the conventional cell.", "The remaining notes are on the crystal's structure and ground state.", "The gap in r²SCAN+rVV10 is typically 20 to 30% too narrow, by our tests."], "caution": "Some of these results are doubtful; see the notes after them.", "structure": {"cell": {"a": 6.636, "b": 10.915, "c": 13.258}, "sites": [["Ba", "4c", 0.2246, 0.25, 0.1291], ["Ba", "8d", 0.2463, 0.5449, 0.3674], ["Ta", "4c", 0.1664, 0.25, 0.5454], ["P", "4c", 0.2269, 0.25, 0.3688], ["P", "8d", 0.2368, 0.5582, 0.1163], ["O", "4c", 0.3851, 0.25, 0.9468]], "relaxed_in": "r²SCAN+rVV10", "starting_structure": "a guess, made by putting other elements into another crystal's structure, and relaxing or resizing it with learned potentials"}, "values": {"refractive_index_at_long_wavelengths": 2.61, "electronic_permittivity": 6.82, "refractive_index_at_589_nm": 3.41, "refractive_index_at_589_nm_by_polarisation": {"along a": 2.77, "along b": 3.79, "along c": 3.58}, "birefringence_at_long_wavelengths": 0.328, "birefringence_at_589_nm": 1.011, "abbe_number": null, "onset_of_direct_absorption_at_1_per_μm_eV": 1.98, "onset_above_band_gap_eV": 0.23, "onset_of_direct_absorption_at_10_per_μm_eV": 2.2, "direct_absorption_at_589_nm_per_μm": 4.2, "efficiency_of_an_ideal_solar_cell_0.5_μm_thick_by_direct_absorption_percent": 21.1}, "ground_state": {"method": "r²SCAN+rVV10", "program": "dft", "energy_above_hull_meV_per_atom": 0, "magnetic_order": "none"}, "notes_on_the_results": {"notes": ["Every transition is moved up by 0.38 eV, which makes the least direct gap 1.78 eV, as in HSE06. The band gap in HSE06 is 1.75 eV, and without phonons nothing is absorbed between the two.", "The transition across r²SCAN+rVV10's least direct gap, at a point near k = (0, 0.25, 0), is weak: its Kane energy 2|p|²/m is 0.02 eV, as a mean over polarisations (0.00 along a, 0.05 along b and 0.00 along c). The first transition at that point whose mean Kane energy is 1 eV or more lies 0.41 eV higher.", "Some polarisation reaches 1 per μm at 1.96 eV, and at 2.09 eV all of them do, a spread of 0.12 eV. By axis, it is first reached at 2.09 eV along a, 2.01 eV along b and 1.96 eV along c.", "Up to 9 eV, the mean ε₂, smoothed, has peaks of 6.3 at 2.8 eV and 7.2 at 4.5 eV.", "Light of 589 nm lies above the direct gap, so the index there is the real part of a complex one, which we haven't tested and which can change fast with the wavelength. The mean index rises by 0.1143 from 656 to 486 nm, for an Abbe number of 21.1, which doesn't count, since the crystal absorbs at or near those wavelengths.", "Sunlight (AM1.5G) offers 21.1 mA/cm² above the band gap of 1.75 eV, of which a film 500 nm thick on a mirror, with no reflection at its front, absorbs 15.9. With only the radiative loss of a perfect absorber with that gap, a film's efficiency would be 21.1%."]}, "run_times": {"this_property": ["HSE06 single point with band energies (32 atoms, 8 k-points, bands at 6 k-points): 51 s on 32 vCPUs (AMD EPYC).", "r²SCAN+rVV10 single point with independent-particle optics, 2 runs (32 atoms, 24 k-points): 44 s (1 k-point for the optics, 130 empty bands) and 20 min (248 empty bands) on 16 vCPUs (AMD EPYC).", "Together these used 5.9 vCPU-hours."]}}